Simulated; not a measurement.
{"formula": "Np2H2TeS", "space_group": "P-3m1", "property": "refractive index and optical absorption", "method": {"name": "r²SCAN by independent particles, moved to HSE06's gap, without excitons, local fields, phonons or spin–orbit coupling", "program": "dft", "known_error": "We have no test on magnets, and in our tests on 54 other crystals with direct gaps over 1.2 eV, it missed the refractive index measured below the gap by 3% on average."}, "notes": ["Spin–orbit coupling, which is left out, splits a partly filled f shell, and may change the gap and this spectrum markedly.", "The onsets share the error of HSE06's gap. We have no test on such magnets, and in our tests on four magnetic dioxides of actinides HSE06 missed the measured gap by 0.3 eV on average.", "The remaining notes are on the crystal's structure and ground state.", "A partly filled 5f shell has several states in r²SCAN, and a calculation can end in one that is up to 0.1 eV per atom above the lowest, with another gap and another ranking of the magnetic orders.", "The ground state's moments on neptunium are the spins alone, without the orbital moments that spin–orbit coupling brings. The real moments on neptunium, and their order, may be quite different, or they may vanish.", "r²SCAN puts the filled 5f levels of neptunium too high and the empty ones too low, so the real gap may be much wider than r²SCAN's.", "The ground state's two gaps alone don't show whether spin–orbit coupling has inverted the bands.", "With spin–orbit coupling a gap in r²SCAN is usually too narrow, unless the bands are inverted, so it needn't be nearer the real one than the gap without.", "r²SCAN can choose the wrong magnetic order, or give one to a crystal that really has none."], "caution": "Some of these results are doubtful; see the notes after them.", "values": {"refractive_index_at_long_wavelengths": 2.96, "electronic_permittivity": 8.78, "refractive_index_at_589_nm": 2.98, "refractive_index_at_589_nm_by_polarisation": {"across c": 2.7, "along c": 3.46}, "birefringence_at_long_wavelengths": 0.022, "birefringence_at_589_nm": 0.763, "abbe_number": null, "onset_of_direct_absorption_at_1_per_μm_eV": 1.62, "onset_above_band_gap_eV": 0.21, "onset_of_direct_absorption_at_10_per_μm_eV": 1.77, "direct_absorption_at_589_nm_per_μm": 7.8, "efficiency_of_an_ideal_solar_cell_0.5_μm_thick_by_direct_absorption_percent": 27.2}, "structure": {"cell": {"a": 4.007, "c": 8.12}, "sites": [["Np", "2d", "1/3", "2/3", 0.2731], ["H", "2d", "1/3", "2/3", 0.7351], ["Te", "1a", 0, 0, 0], ["S", "1b", 0, 0, 0.5]], "relaxed_in": "r²SCAN", "starting_structure": "a calculated one from the Alexandria database"}, "ground_state": {"method": "r²SCAN", "program": "dft", "energy_above_hull_meV_per_atom": 14, "magnetic_order": "antiferromagnetic", "kind_of_order_is_decided_in_this_method": false}, "notes_on_the_results": {"notes": ["Every transition is moved up by 0.91 eV, which makes the least direct gap 1.41 eV, as in HSE06. That is also its band gap.", "The transition across r²SCAN's least direct gap is weak: its Kane energy 2|p|²/m is 0.02 eV, as a mean over polarisations (0.03 across c and 0.00 along c). That is summed over the 2 transitions within about 0.03 eV of the lowest. The first transition at that point whose mean Kane energy is 1 eV or more lies 1.05 eV higher.", "The polarisations' onsets lie close together: their spread, from where one reaches 1 per μm to where all do, is 0.05 eV.", "Up to 8 eV, the mean ε₂, smoothed by 0.1 eV, has peaks of 5.1 at 1.9 eV, 3.7 at 3.0 eV and 11 at 5.9 eV.", "Light of 589 nm lies above the direct gap, so the index there is the real part of a complex one, which we haven't tested and which can change fast with the wavelength. The mean index rises by 0.3405 from 656 to 486 nm, for an Abbe number of 5.8, which doesn't count, since the crystal absorbs at or near those wavelengths.", "Sunlight (AM1.5G) offers 32.5 mA/cm² above the band gap of 1.41 eV, of which a film 500 nm thick on a mirror, with no reflection at its front, absorbs 26.7. With only the radiative loss of a perfect absorber with that gap, a film's efficiency would be 27.2%. That is as uncertain as the absorption near the edge.", "The shift exceeds the gap that it corrects, so the strength of the absorption near the edge is uncertain. Where that absorption is strong, the index is uncertain too, even at long wavelengths. In a magnet one shift for all transitions is crude, and those within an ion's own shell, which colour many such crystals, are missing. With Np, spin–orbit coupling could lower the edge by anything from almost nothing to about 1.2 eV, and no value from this spectrum is corrected for that. If p, d or f levels of Np and Te form a band edge, spin–orbit coupling mixes them, which can brighten a weak or forbidden transition, though not one that parity forbids. r²SCAN misplaces the f levels of Np, so the transitions from or to them are unreliable.", "The remaining notes are on the crystal's structure and ground state.", "Its orders lie further apart than couplings of spins could put them, mostly by their fillings of the 5f orbitals, so the order is in doubt."]}, "run_times": {"this_property": ["HSE06 single point with band energies, 2 runs (12 atoms, 36 k-points, bands at 5 k-points, spin-polarised): 3.9 to 4.7 min each on 16 vCPUs.", "PBEsol+U single point, 2 runs (12 atoms, 16 k-points, spin-polarised): 13 s each on 4 vCPUs (Intel Xeon).", "PBEsol+U search for the lowest filling of the orbitals (12 atoms, 16 k-points, spin-polarised, light settings): 18 s on 4 vCPUs (Intel Xeon).", "r²SCAN single point with independent-particle optics, 2 runs (12 atoms, 225 k-points, spin-polarised): 72 s (1 k-point for the optics, 63 empty bands) and 23 min (93 empty bands, k·p interpolation between the k-points) on 4 vCPUs (Intel Xeon).", "Together these used 3.9 vCPU-hours."]}}